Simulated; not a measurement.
{"formula": "NiPdPtZn", "space_group": "I-4m2", "property": "magnetocrystalline anisotropy and orbital moments", "method": {"name": "r²SCAN with spin–orbit coupling, in the projected form, by second variation, summed by tetrahedra", "program": "dft", "known_error": "On 20 ferromagnetic metals in our tests, given their measured structures and orders, it had the measured easy direction for 16 and the anisotropy constant within a factor of two for 10, but another order can reverse its sign. r²SCAN has no unique form for spins that can tilt. On 60 random magnets with small cells, in the DFT code but with smearing, older PAW data and coarser k-meshes, the spin–orbit part in its multicollinear form, which we trust less, differed from the projected form's by a median of 21%, and had the other sign for 6. In the projected form, second variation came within 10% of self-consistent runs for 56 of the 58 of those that had both."}, "notes": ["The anisotropy field is 2K/M, the magnetic hardness is √(K/μ₀M²), and the bound on the energy product is for a coercivity as large as that field.", "With so heavy an element, second variation can be a third off a self-consistent result.", "The anisotropy is for 0 K, and includes the dipolar energy. We haven't tested the orbital moments against measurements.", "The remaining notes are on the crystal's structure and ground state.", "r²SCAN can give a metal moments that are too large, or that the real one lacks, and can choose the wrong order."], "values": {"anisotropy_constant_MJ_per_m3": 1.55, "anisotropy_energy_meV_per_magnetic_atom": 0.52, "easy_axis": "c", "direction_is_clear_of_the_k_point_error": true, "anisotropy_field_T": 14, "magnetic_hardness_parameter": 4.92, "bound_on_the_energy_product_kJ_per_m3": 16, "spin_magnetisation_T": 0.28, "orbital_moments_μB": {"spins along c": {"Ni": 0.066, "Pd": -0.005, "Pt": 0.091}, "spins along a": {"Ni": 0.046, "Pd": 0.009, "Pt": 0.07}}}, "structure": {"cell": {"a": 3.954, "c": 6.93}, "sites": [["Ni", "2a", 0, 0, 0], ["Pd", "2c", 0, 0.5, 0.25], ["Pt", "2d", 0, 0.5, 0.75], ["Zn", "2b", 0, 0, 0.5]], "relaxed_in": "r²SCAN", "starting_structure": "a calculated one from the Alexandria database"}, "ground_state": {"method": "r²SCAN", "program": "dft", "energy_above_hull_meV_per_atom": 41, "magnetic_order": "ferromagnetic"}, "notes_on_the_results": {"notes": ["Spin–orbit coupling is added to the collinear state by second variation. In r²SCAN the spin moments within atomic spheres are Ni 1.01, Pd 0.18, Pt 0.21 μB.", "The easy axis is c. Spins at right angles to it, along a, cost 0.52 meV per magnetic atom more, so K = 1.55 MJ/m³, to within about 0.10 from the k-points and how they are summed.", "In meV per magnetic atom, the energy along a less that along c is made of +0.56 from spin–orbit coupling in second variation with smearing, −0.04 from removing the smearing and +0.00 from the dipolar fields between the atoms (without a sample's shape). Half the change in each element's spin–orbit energy is Ni +0.88, Pd −0.45, Pt +0.11, Zn +0.00. That splits what two elements cause together equally between them, and would add up to the first part if second order were exact.", "Orbital moments are means over a site's atoms, projected on orthogonalised (Löwdin) atomic orbitals, in second variation, and positive where parallel to the atom's spin.", "The dipolar part is summed over the spin density of the run without spin–orbit coupling. It leaves out each atom's field on itself, taking an atom to be all the points that lie nearest to it.", "In its projected form, r²SCAN sees the spin density only along the direction that is being tested, so a tilt of the spins away from that direction has no exchange field.", "By the DFT code's own check, the state without spin–orbit coupling may be unstable. No lower one was sought, and it could have another anisotropy.", "The finest k-mesh has 23,328 points. The directions' energies are summed on it by tetrahedra, which have no smearing but converge more slowly with the k-mesh. The density, the spin and orbital moments and the elements' shares have a Gaussian smearing of 0.1 eV. The PAW data and the cutoff, of 627 eV, are the defaults of the DFT code."]}, "run_times": {"this_property": ["r²SCAN single point (4 atoms, 864 k-points, spin-polarised): 16 s on 4 vCPUs (Intel Xeon).", "NumPy and SciPy, dipolar sum over the spin density: 1 s on 4 vCPUs (Intel Xeon).", "r²SCAN single point with force-theorem magnetic anisotropy, continued from the converged state, 2 runs (4 atoms, 864 k-points, spin-polarised): 2.0 min (6,912-point k-mesh for the non-self-consistent bands) and 3.9 min (23,328-point k-mesh for the non-self-consistent bands) on 4 vCPUs (Intel Xeon).", "Together these used 25 vCPU-minutes."]}}